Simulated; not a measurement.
{"formula": "MnScCr2Se6", "space_group": "R3", "property": "band gap", "method": {"name": "HSE06, without phonons or spin–orbit coupling", "program": "dft", "known_error": "In our tests HSE06 and r²SCAN disagreed on which magnets are half-metals, as on Co₂MnSi and Co₂FeSi, and we have no test of one spin's gap against measurement."}, "notes": ["HSE06 exaggerates a metal's splitting of the spins, and can make a half-metal of one that really has no such gap, or no moments.", "The calculation keeps the crystal's symmetry, so it could miss a gap that needs orbitals or charges to order, or atoms to pair.", "The remaining notes are on the crystal's structure and ground state.", "Without a U, r²SCAN can turn an insulating sulfide or selenide with moments into a metal, as r²SCAN did GaV₄S₈ in our tests, though most such metals had no gap in HSE06 either.", "r²SCAN can give a metal moments that are too large, or that the real one lacks, and can choose the wrong order."], "caution": "The crystal's structure or ground state is in some doubt; see the notes after the results.", "values": {"band_gap_eV": 0.0, "gap_of_one_spin_eV": 2.17}, "structure": {"cell": {"a": 6.483, "c": 17.591}, "sites": [["Mn", "3a", 0, 0, 0], ["Sc", "3a", 0, 0, 0.4991], ["Cr", "3a", 0, 0, 0.1868], ["Cr", "3a", 0, 0, 0.6845], ["Se", "9b", 0.0175, 0.3446, 0.2624], ["Se", "9b", 0.0333, 0.6841, 0.7594]], "relaxed_in": "r²SCAN", "starting_structure": "a calculated one from the Alexandria database"}, "ground_state": {"method": "r²SCAN", "program": "dft", "energy_above_hull_meV_per_atom": 100, "band_gap_eV": 0.0, "magnetic_order": "ferromagnetic"}, "notes_on_the_results": {"notes": ["It is a half-metal in HSE06: the minority spin has a gap of 2.17 eV, with the Fermi level about 0.3 eV above the gap's lower edge.", "In r²SCAN it is a half-metal too.", "The remaining notes are on the crystal's structure and ground state.", "The Mn ions lie on a symmetry axis and, by a rough count from the net moment, may have their d level partly filled, and no run started from a Jahn–Teller distortion that alternates from ion to ion. So r²SCAN could have missed a gap that needs such a distortion, or an order of the orbitals or charges."]}, "run_times": {"this_property": ["HSE06 single point with band energies, 2 runs (10 atoms, 81 k-points, bands at 7 k-points, spin-polarised): 1.9 to 2.0 min each on 16 vCPUs (AMD EPYC).", "PBEsol+U single point, 6 runs (10 atoms, 16 k-points, spin-polarised): 7 to 14 s each on 4 vCPUs (AMD EPYC), summing to 67 s.", "PBEsol+U search for the lowest filling of the orbitals (10 atoms, 16 k-points, spin-polarised, light settings): 1.8 min on 4 vCPUs (AMD EPYC).", "Together these used 74 vCPU-minutes."]}}